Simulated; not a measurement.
{"molecule": "Ni(CO)2(py)", "what": "How dicarbonyl(pyridine)nickel ionises, takes up an electron and breaks into ions, in the gas", "formula": "C7H5NNiO2", "ligands": {"CO": "carbonyl", "py": "pyridine"}, "about": "Each species is calculated as one molecule in vacuum, in its lowest form found. Molecules are chosen to fill series, and some have never been made.", "series": ["The ions of Ni(CO)2L (L neutral), in the gas", "Ions by the loss of CO from Ni(CO)2L (L neutral), in the gas", "Ions by the loss of L from Ni(CO)2L (L neutral), in the gas"], "method": {"program": "PySCF 2.15.1, with density fitting. Our own code converges most of its orbitals, by direct minimisation, moves the atoms, and does some of its sums in a faster order.", "structures": "Relaxed in ωB97X-D3(BJ) and def2-TZVP (def2-SVP on C and H past 12 atoms), with core potentials beyond Kr, and with diffuse s and p functions for an anion. Differences of its forces gave the harmonic vibrations. Hirshfeld's charges and spins rest on spherical, spin-restricted Hartree–Fock atoms in their ground configurations, with fractional fillings.", "search": "A neutral's shapes, conformers and spins were searched with the learned potential OrbMol-v2, and then with DFT. Each ion was relaxed in its likely spins, first in def2-SVP, from the neutral's structure, from forms that the potential proposed and, with up to 8 atoms, from stretched and bent ones. It's the lowest form that any start reached, even if its bonds changed. Other isomers weren't searched for, and may lie lower.", "energies": "Differences of single points on those structures, with all electrons and scalar relativity (X2C), in x2c-TZVPPall with diffuse s, p and d functions (on H, x2c-TZVPall with a diffuse s). Each electronic state is the lowest found in ωB97X-D3(BJ), and the other methods start from it. Open shells are unrestricted, and so is a singlet where that was found to lower it. The main method is ωB97M-V, whose VV10 term is added after convergence, and B2GP-PLYP is a double hybrid. Each species has the spin that is lowest in ωB97M-V, unless all three other functionals put another lower. PBE0, and r²SCAN more so, tend to spread a hole or an extra electron too widely, which makes such ions too stable. An anion counts only if it holds its electron, in ωB97M-V and at its own structure, since the energy of one that doesn't depends on the basis.", "shared_terms": "Every method's value includes the same spin–orbit shift, from two-component X2C with Boettger's screening, in a split-valence basis, with 30% exact and 70% non-collinear Slater exchange, whose spin part is scaled where a transition metal's spin would otherwise change. In tests that scaling itself lowered a state by up to 0.14 eV (2% of an ionisation energy), and which states had it isn't recorded. The shift can also miss much of a degenerate level's lowering, which matters most in small radicals of heavy metals. Adiabatic values and thresholds are for 0 K, with the same unscaled zero-point energies. Vertical ones have none. An affinity is positive where the anion lies below the neutral.", "neutrals_whose_search_was_refined_in_PBE0-D3(BJ)_in_dft": ["Ni(CO)2(py)", "CO", "Ni(CO)2", "pyridine"]}, "checks_against_measurements": ["On 24 measured vertical ionisation energies of transition metals' compounds (d⁰ and d¹⁰ halides and oxides, metallocenes and two carbonyls), ωB97M-V is off by a mean of 0.22 eV (2.3%), which passes the limit of 5% that was set beforehand, as do its trends. It had no case like this one, so this counts as unchecked.", "On 23 measured adiabatic ionisation energies of transition metals' compounds (small oxides, carbonyls, Cp compounds and three monofluorides), ωB97M-V is off by a mean of 0.22 eV (2.9%), which passes the limit of 5% that was set beforehand, as do its trends. It had no case like this one, so this counts as unchecked.", "On 36 measured adiabatic electron affinities of transition metals' compounds (mostly oxides and carbonyls, with only two halides), ωB97M-V is off by a mean of 0.20 eV (9.8%), which passes the limit of 12% that was set beforehand, as do its trends. It had no case like this one, so this counts as unchecked.", "On 14 measured vertical detachment energies (two thirds of them of metal halides' closed-shell anions), ωB97M-V is off by a mean of 0.13 eV (2.7%), but that is too few to judge. It gave no value for 1 more. Its mean signed error is -2.0%, and its largest is 0.22 eV. Its differences between related molecules are 17% off, and 5 of the 5 that are clearly not zero have the right sign. The other methods' mean errors are PBE0-D3(BJ) 11.1% on 14, r²SCAN-D4 15.0% on 14, B2GP-PLYP-D3(BJ) 5.4% on 14, CCSD(T) 1.2% on 14.", "On 16 measured thresholds of dissociative ionisation (of halomethanes, three hydrides and three carbonyls), ωB97M-V is off by a mean of 0.25 eV (2.1%), which passes the limit of 3% that was set beforehand, as do its trends. It had no case like this one, so this counts as unchecked.", "Vertical affinities and the other thresholds have no check of their own."], "check_of_the_search": "120 of these molecules, of up to 25 atoms, were drawn at random and calculated again from other starts, with twice the search. Of 63 main-group ones, 59 kept their ionisation energies and adiabatic affinity within 0.05 eV (about 0.5% of an ionisation energy), and in 1 a value changed by over 0.2 eV or only one search found the ion. Of 57 with a transition metal, 54 kept their ionisation energies and adiabatic affinity within 0.05 eV (about 0.5% of an ionisation energy), and in none a value changed by over 0.2 eV or only one search found the ion.", "check_in_a_second_code": "Psi4 1.11 repeated ωB97M-V's single points for 56 small molecules drawn at random, from its own first guess and with no search for the electronic state. Of 99 adiabatic ionisation energies and affinities, 88 agree within 0.02 eV (about 0.2% of an ionisation energy, or 1% of an affinity), and 9 differ by over 0.1 eV. In 8 of those Psi4's total energies are the higher, as they would be if it stopped in a higher state. The median difference is 0.3 meV. ", "doubts": ["Some of these results are doubtful; see the notes after them."], "ionisation": {"vertical_ionisation_energy": {"eV": {"ωB97M-V": 6.7, "PBE0-D3(BJ)": 6.81, "r²SCAN-D4": 7.36, "B2GP-PLYP-D3(BJ)": 8.46}, "agreement": "They agree on its sign, and span 1.76 eV (26% of ωB97M-V's).", "of_which_eV": {"spin–orbit": -0.01}}, "adiabatic_ionisation_energy": {"eV": {"ωB97M-V": 6.06, "PBE0-D3(BJ)": 6.26, "r²SCAN-D4": 6.97, "B2GP-PLYP-D3(BJ)": 8.0}, "agreement": "They agree on its sign, and span 1.94 eV (32% of ωB97M-V's).", "of_which_eV": {"zero-point": -0.01, "spin–orbit": 0.0}}, "the_ion's_relaxation_from_the_neutral's_structure_in_ωB97M-V_eV": -0.64, "the_orbital_that_is_emptied_in_ωB97M-V": {"percent_on": {"Ni 3d": 78, "C 2p": 7, "C 2s": 6, "O 2p": 4}, "rms_radius_Å": 1.2, "without_that_electron_it_is_a": "doublet"}}, "attachment": {"vertical_electron_affinity": {"eV": {"ωB97M-V": 0.2, "PBE0-D3(BJ)": 0.48, "r²SCAN-D4": 0.69, "B2GP-PLYP-D3(BJ)": 0.25}, "agreement": "They agree on its sign, and span 0.49 eV (245% of ωB97M-V's).", "of_which_eV": {"spin–orbit": 0.0}}, "adiabatic_electron_affinity": {"eV": {"ωB97M-V": 0.52, "PBE0-D3(BJ)": 0.75, "r²SCAN-D4": 0.99, "B2GP-PLYP-D3(BJ)": 0.58}, "agreement": "They agree on its sign, and span 0.47 eV (90% of ωB97M-V's).", "of_which_eV": {"zero-point": 0.12, "spin–orbit": 0.0}}, "anion's_vertical_detachment_energy": {"eV": {"ωB97M-V": 0.65, "PBE0-D3(BJ)": 0.85, "r²SCAN-D4": 1.01, "B2GP-PLYP-D3(BJ)": 0.64}, "agreement": "They agree on its sign, and span 0.37 eV (57% of ωB97M-V's).", "of_which_eV": {"spin–orbit": 0.0}}, "the_ion's_relaxation_from_the_neutral's_structure_in_ωB97M-V_eV": -0.2, "the_extra_electron's_orbital_in_the_relaxed_anion_in_ωB97M-V": {"percent_on": {"C 2p": 69, "N 2p": 24, "beyond the free atoms' filled and partly filled shells": 5}, "rms_radius_Å": 2.3, "without_that_electron_it_is_a": "singlet"}}, "breaking": {"a_threshold_is": "The least energy that an electron has to bring, for two parts at rest in their lowest forms. An ion can appear later than that, since no barrier or rate of breaking is calculated, and attachment happens only at the molecule's resonances, which aren't calculated either. A negative threshold means that the step gives out energy. To break a bond into neutrals or an ion pair, an electron usually has to excite the molecule first, which can take several eV more than the energy given. Only the breaks that are listed were calculated, and another, such as one within a ligand or the loss of H2 or HX, may need less.", "breaks": [{"parts": [{"species": "Ni(CO)(py)", "name": "carbonyl(pyridine)nickel", "spins": {"Ni(CO)(py)": "singlet", "Ni(CO)(py)⁺": "doublet", "Ni(CO)(py)⁻": "doublet"}, "in_ωB97M-V_eV": {"adiabatic ionisation energy": 5.8, "adiabatic electron affinity": 0.56}}, {"species": "CO", "name": "carbon monoxide", "spins": {"CO": "singlet", "CO⁺": "doublet"}, "in_ωB97M-V_eV": {"adiabatic ionisation energy": 14.21}, "notes": ["No form of CO⁻ was found that holds its electron and lies less than 1 eV above CO, in ωB97X-D3(BJ) and without zero-point energy."]}], "thresholds": [{"bond dissociation energy at 0 K": "Ni(CO)2(py) → Ni(CO)(py) + CO", "eV": {"ωB97M-V": 1.05, "PBE0-D3(BJ)": 1.25, "r²SCAN-D4": 1.57, "B2GP-PLYP-D3(BJ)": 1.42}, "agreement": "They agree on its sign, and span 0.52 eV (50% of ωB97M-V's).", "of_which_eV": {"zero-point": -0.07, "spin–orbit": 0.0}}, {"dissociative ionisation": "e⁻ + Ni(CO)2(py) → Ni(CO)(py)⁺ + CO + 2 e⁻", "eV": {"ωB97M-V": 6.85, "PBE0-D3(BJ)": 7.23, "r²SCAN-D4": 8.22, "B2GP-PLYP-D3(BJ)": 9.01}, "agreement": "They agree on its sign, and span 2.16 eV (32% of ωB97M-V's).", "of_which_eV": {"zero-point": -0.06, "spin–orbit": -0.02}, "dissociation_energy_of_Ni(CO)2(py)⁺_into_these_in_ωB97M-V_eV": 0.8}, {"dissociative ionisation": "e⁻ + Ni(CO)2(py) → Ni(CO)(py) + CO⁺ + 2 e⁻", "eV": {"ωB97M-V": 15.26, "PBE0-D3(BJ)": 15.23, "r²SCAN-D4": 15.4, "B2GP-PLYP-D3(BJ)": 15.44}, "agreement": "They agree on its sign, and span 0.21 eV (1% of ωB97M-V's).", "of_which_eV": {"zero-point": -0.06, "spin–orbit": 0.0}, "dissociation_energy_of_Ni(CO)2(py)⁺_into_these_in_ωB97M-V_eV": 9.21}, {"dissociative attachment": "e⁻ + Ni(CO)2(py) → Ni(CO)(py)⁻ + CO", "eV": {"ωB97M-V": 0.49, "PBE0-D3(BJ)": 0.58, "r²SCAN-D4": 0.77, "B2GP-PLYP-D3(BJ)": 3.03}, "agreement": "They agree on its sign, and span 2.54 eV (518% of ωB97M-V's).", "of_which_eV": {"zero-point": -0.19, "spin–orbit": 0.0}, "dissociation_energy_of_Ni(CO)2(py)⁻_into_these_in_ωB97M-V_eV": 1.01}, {"ion pair": "e⁻ + Ni(CO)2(py) → Ni(CO)(py)⁻ + CO⁺ + e⁻", "eV": {"ωB97M-V": 14.71, "PBE0-D3(BJ)": 14.56, "r²SCAN-D4": 14.6, "B2GP-PLYP-D3(BJ)": 17.06}, "agreement": "They agree on its sign, and span 2.50 eV (17% of ωB97M-V's).", "of_which_eV": {"zero-point": -0.18, "spin–orbit": 0.0}}]}, {"parts": [{"species": "Ni(CO)2", "name": "dicarbonylnickel", "spins": {"Ni(CO)2": "singlet", "Ni(CO)2⁺": "doublet", "Ni(CO)2⁻": "doublet"}, "in_ωB97M-V_eV": {"adiabatic ionisation energy": 7.22, "adiabatic electron affinity": 0.46}}, {"species": "pyridine", "name": "pyridine", "spins": {"pyridine": "singlet", "pyridine⁺": "doublet"}, "in_ωB97M-V_eV": {"adiabatic ionisation energy": 9.12}, "notes": ["No form of pyridine⁻ was found that holds its electron and lies less than 1 eV above pyridine, in ωB97X-D3(BJ) and without zero-point energy."]}], "thresholds": [{"bond dissociation energy at 0 K": "Ni(CO)2(py) → Ni(CO)2 + pyridine", "eV": {"ωB97M-V": 1.0, "PBE0-D3(BJ)": 1.08, "r²SCAN-D4": 1.31, "B2GP-PLYP-D3(BJ)": 1.45}, "agreement": "They agree on its sign, and span 0.45 eV (45% of ωB97M-V's).", "of_which_eV": {"zero-point": -0.06, "spin–orbit": 0.0}}, {"dissociative ionisation": "e⁻ + Ni(CO)2(py) → Ni(CO)2⁺ + pyridine + 2 e⁻", "eV": {"ωB97M-V": 8.22, "PBE0-D3(BJ)": 8.58, "r²SCAN-D4": 9.62, "B2GP-PLYP-D3(BJ)": 10.44}, "agreement": "They agree on its sign, and span 2.22 eV (27% of ωB97M-V's).", "of_which_eV": {"zero-point": -0.06, "spin–orbit": -0.01}, "dissociation_energy_of_Ni(CO)2(py)⁺_into_these_in_ωB97M-V_eV": 2.17}, {"dissociative ionisation": "e⁻ + Ni(CO)2(py) → Ni(CO)2 + pyridine⁺ + 2 e⁻", "eV": {"ωB97M-V": 10.12, "PBE0-D3(BJ)": 10.02, "r²SCAN-D4": 10.13, "B2GP-PLYP-D3(BJ)": 10.58}, "agreement": "They agree on its sign, and span 0.56 eV (6% of ωB97M-V's).", "of_which_eV": {"zero-point": -0.12, "spin–orbit": 0.0}, "dissociation_energy_of_Ni(CO)2(py)⁺_into_these_in_ωB97M-V_eV": 4.07}, {"dissociative attachment": "e⁻ + Ni(CO)2(py) → Ni(CO)2⁻ + pyridine", "eV": {"ωB97M-V": 0.54, "PBE0-D3(BJ)": 0.4, "r²SCAN-D4": 0.54, "B2GP-PLYP-D3(BJ)": 2.75}, "agreement": "They agree on its sign, and span 2.35 eV (435% of ωB97M-V's).", "of_which_eV": {"zero-point": -0.09, "spin–orbit": 0.0}, "dissociation_energy_of_Ni(CO)2(py)⁻_into_these_in_ωB97M-V_eV": 1.06}, {"ion pair": "e⁻ + Ni(CO)2(py) → Ni(CO)2⁻ + pyridine⁺ + e⁻", "eV": {"ωB97M-V": 9.66, "PBE0-D3(BJ)": 9.35, "r²SCAN-D4": 9.35, "B2GP-PLYP-D3(BJ)": 11.88}, "agreement": "They agree on its sign, and span 2.53 eV (26% of ωB97M-V's).", "of_which_eV": {"zero-point": -0.14, "spin–orbit": 0.0}}]}], "notes": ["In ωB97M-V the lowest dissociative ionisation here is e⁻ + Ni(CO)2(py) → Ni(CO)(py)⁺ + CO + 2 e⁻, at 6.85 eV. It's the lowest in the other methods too.", "In ωB97M-V the lowest dissociative attachment here is e⁻ + Ni(CO)2(py) → Ni(CO)(py)⁻ + CO, at 0.49 eV. Another is lower in PBE0-D3(BJ), r²SCAN-D4 and B2GP-PLYP-D3(BJ)."]}, "structures": [{"species": "Ni(CO)2(py)", "spin": "singlet", "in_ωB97X-D3(BJ)": {"parts": [{"part": "Ni", "count": 1, "Hirshfeld_charge_e": -0.06}, {"part": "CO", "count": 2, "distances_Å": {"Ni–C": 1.769}, "Hirshfeld_charge_e": -0.09}, {"part": "py", "count": 1, "distances_Å": {"Ni–N": 2.017}, "Hirshfeld_charge_e": 0.24}], "angles_degrees": {"C–Ni–C": [120], "C–Ni–N": [120]}, "zero_point_energy_eV": 2.923, "atoms_Å": "Ni 0.000 0.000 0.000; C -0.643 0.955 -1.343; O -0.945 1.593 -2.249; C 1.750 -0.171 0.191; O 2.897 -0.213 0.216; C -2.584 -0.759 1.182; C -3.486 -1.356 2.058; C -2.989 -2.125 3.109; C -1.608 -2.264 3.241; C -0.781 -1.630 2.318; N -1.255 -0.890 1.305; H -2.927 -0.148 0.344; H -4.559 -1.216 1.912; H -3.669 -2.609 3.816; H -1.169 -2.856 4.047; H 0.306 -1.710 2.382"}}, {"species": "Ni(CO)2(py)⁺", "spin": "doublet", "⟨S²⟩_in_ωB97M-V": 0.76, "starts_relaxed": {"by the learned potential": 22, "by DFT": 3}, "in_ωB97X-D3(BJ)": {"parts": [{"part": "Ni", "count": 1, "Hirshfeld_charge_e": 0.21, "Hirshfeld_spin": 0.91}, {"part": "CO", "count": 1, "distances_Å": {"Ni–C": 1.942}, "Hirshfeld_charge_e": 0.19, "Hirshfeld_spin": 0.02}, {"part": "CO", "count": 1, "distances_Å": {"Ni–C": 1.919}, "Hirshfeld_charge_e": 0.2, "Hirshfeld_spin": 0.03}, {"part": "py", "count": 1, "distances_Å": {"Ni–N": 1.967}, "Hirshfeld_charge_e": 0.4, "Hirshfeld_spin": 0.04}], "angles_degrees": {"C–Ni–C": [102], "C–Ni–N": [106, 152]}, "zero_point_energy_eV": 2.913, "atoms_Å": "Ni 0.000 0.000 0.000; C -0.190 1.929 -0.130; O -0.327 3.043 -0.181; C 1.413 -0.352 -1.250; O 2.239 -0.545 -1.986; C -2.537 -1.038 0.912; C -3.482 -1.532 1.800; C -3.173 -1.564 3.161; C -1.926 -1.099 3.582; C -1.036 -0.620 2.630; N -1.334 -0.591 1.318; H -2.740 -0.992 -0.161; H -4.446 -1.884 1.427; H -3.897 -1.946 3.886; H -1.643 -1.103 4.636; H -0.052 -0.242 2.917"}}, {"species": "Ni(CO)2(py)⁻", "spin": "doublet", "⟨S²⟩_in_ωB97M-V": 0.77, "starts_relaxed": {"by the learned potential": 22, "by DFT": 2}, "in_ωB97X-D3(BJ)": {"parts": [{"part": "Ni", "count": 1, "Hirshfeld_charge_e": -0.05, "Hirshfeld_spin": 0.0}, {"part": "CO", "count": 2, "distances_Å": {"Ni–C": 1.753}, "Hirshfeld_charge_e": -0.19, "Hirshfeld_spin": 0.04}, {"part": "py", "count": 1, "distances_Å": {"Ni–N": 1.937}, "Hirshfeld_charge_e": -0.57, "Hirshfeld_spin": 0.92}], "angles_degrees": {"C–Ni–C": [117], "C–Ni–N": [121, 122]}, "zero_point_energy_eV": 2.806, "atoms_Å": "Ni 0.000 0.000 0.000; C -0.598 0.966 -1.335; O -0.868 1.622 -2.251; C 1.739 -0.167 0.148; O 2.897 -0.200 0.136; C -2.593 -0.734 1.154; C -3.482 -1.323 2.020; C -3.021 -2.119 3.112; C -1.603 -2.242 3.219; C -0.773 -1.624 2.315; N -1.212 -0.849 1.250; H -2.949 -0.125 0.319; H -4.554 -1.168 1.851; H -3.705 -2.599 3.815; H -1.150 -2.832 4.024; H 0.312 -1.721 2.399"}}], "notes_on_the_results": {"doubts": ["ωB97M-V lies 0.38 eV outside the other functionals' range for e⁻ + Ni(CO)2(py) → Ni(CO)(py)⁺ + CO + 2 e⁻ (and over 0.3 eV for 1 more threshold), so the main value is unsure. In smaller compounds of transition metals where it did so, CCSD(T) usually lay towards the others.", "The double hybrid lies 2.35 eV outside the other functionals' range for e⁻ + Ni(CO)2(py) → Ni(CO)(py)⁻ + CO⁺ + e⁻ (and over 0.6 eV for the adiabatic ionisation energy, the vertical ionisation energy and 5 more thresholds). Either side may be wrong, as where one determinant describes a species badly.", "In the reference determinant of B2GP-PLYP-D3(BJ), Ni(CO)(py)⁻ is a mixture of spins (⟨S²⟩ is 1.56, against 0.75 for a pure doublet), which makes B2GP-PLYP-D3(BJ) less sure.", "In B2GP-PLYP-D3(BJ), Ni(CO)(py)⁻ slid away from the electronic state that it started in.", "In the reference determinant of B2GP-PLYP-D3(BJ), Ni(CO)2⁻ is a mixture of spins (⟨S²⟩ is 1.35, against 0.75 for a pure doublet), which makes B2GP-PLYP-D3(BJ) less sure."]}, "run_times": ["ωB97X-D3(BJ) relaxations of a neutral species, with its vibrations, and its single points in four functionals and with spin–orbit coupling, and its ions at that structure, its Hartree–Fock orbitals and its dipole in small fields, in PySCF, 2 runs (14 to 16 atoms): 1,205 to 1,564 s each on 8 vCPUs (AMD EPYC).", "search over the ions' shapes, conformers and spins, with the learned potential OrbMol-v2, 4 runs (5 to 16 atoms): 16 to 73 s each on 4 vCPUs (AMD EPYC).", "ωB97X-D3(BJ) relaxations of a cation, with its vibrations, and its single points in four functionals and with spin–orbit coupling, in PySCF, 2 runs (14 to 16 atoms): 1,307 to 1,629 s each on 8 vCPUs (AMD EPYC).", "ωB97X-D3(BJ) relaxations of an anion, with its vibrations, and its single points in four functionals and with spin–orbit coupling, in PySCF, 2 runs (14 to 16 atoms): 828 to 2,232 s each on 8 vCPUs (AMD EPYC).", "search over shapes, conformers and spins, with the learned potential OrbMol-v2 (14 atoms): 24 s on 4 vCPUs (AMD EPYC).", "ωB97X-D3(BJ) relaxations of a neutral species, with its vibrations, and its single points in four functionals and with spin–orbit coupling, and its ions at that structure, its Hartree–Fock orbitals and its dipole in small fields, in PySCF, 3 runs (2 to 11 atoms): 21 to 590 s each on 4 vCPUs (AMD EPYC).", "ωB97X-D3(BJ) relaxations of a cation, with its vibrations, and its single points in four functionals and with spin–orbit coupling, in PySCF, 3 runs (2 to 11 atoms): 26 to 1,861 s each on 4 vCPUs (AMD EPYC, Intel Xeon).", "ωB97X-D3(BJ) relaxations of an anion, in PySCF, 2 runs (2 to 11 atoms): 14 to 216 s each on 4 vCPUs (AMD EPYC).", "ωB97X-D3(BJ) relaxations of an anion, with its vibrations, and its single points in four functionals and with spin–orbit coupling, in PySCF (5 atoms): 874 s on 4 vCPUs (AMD EPYC)."]}